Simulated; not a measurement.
{"formula": "Sr5Cu2", "space_group": "C2/c", "property": "orbital make-up of the electronic states", "method": {"name": "r²SCAN, with Löwdin's projections of the states", "program": "our DFT code", "known_error": "In our tests on 61 crystals, our DFT code and VASP agreed within 0.05 eV on a centre and 1 point on a share nine times in ten, but another choice of orbitals often changes a share by 10 to 60% of itself, and typically moves a centre by 0.1 eV, or by 0.3 for an early metal's d and 0.7 for a metal's p."}, "notes": ["Our DFT code projects the states on free atoms' orbitals, made orthogonal by Löwdin's method, and our own script averages over energy, so counts and shares are approximate."], "caution": "Some of these results are doubtful; see the notes after them.", "structure": {"cell": {"a": 18.478, "b": 7.347, "c": 8.135, "beta": 97.3}, "sites": [["Sr", "4e", 0, 0.0692, 0.25], ["Sr", "8f", 0.0944, 0.4079, 0.9152], ["Sr", "8f", 0.2129, 0.0775, 0.3159], ["Cu", "8f", 0.1109, 0.2032, 0.5822]], "relaxed_in": "r²SCAN", "starting_structure": "a calculated one from the Alexandria database"}, "values": {"filled_shells": null, "shares_at_the_fermi_level_percent": null}, "ground_state": {"method": "r²SCAN", "program": "our DFT code", "energy_above_hull_meV_per_atom": 66, "magnetic_order": "none"}, "notes_on_the_results": {"notes": ["A run for this analysis departs from the ground state's: a moment differs by 0.19 μB. So one of the two isn't converged, or they are in different states. For that reason its figures, which follow, don't count as the crystal's values. Filled states per atom, of the shells that this analysis covers, with their centre, and in brackets their mean energies around the 10% and the 90% mark: Cu 3d, 9.9 electrons at −2.80 eV (−2.88 to −2.73). Energies are from the Fermi level, and states are counted down to −12 eV. A shell may have gaps between its marks, and a little weight in a distant band can pull either one far out.", "A run for this analysis departs from the ground state's: a moment differs by 0.19 μB. So one of the two isn't converged, or they are in different states. For that reason its figures, which follow, don't count as the crystal's values. States at the Fermi level, per eV and per atom of each element: Sr 4d 0.850 and Cu 3d 0.044. So the states there are 69% Sr 4d, 1% Cu 3d and 30% in other orbitals. The d shell of Sr is wide enough to take in part of its neighbours' states, so its share can be too high. All the states, of both spins, per eV and atom: 0.881 at the Fermi level. Below it they average 0.779 over 0.3 eV and 0.561 over 1.5 eV, and above it 1.039 and 1.192. Within 1.5 eV of the Fermi level, and averaged over about 0.1 eV, that density is highest (1.51) at +0.50 eV. It is lowest (0.41) at −0.60 eV.", "The remaining notes are on the crystal's structure and ground state.", "No moments are counted, by the atomic spheres and the net moment, but the run that gives the ground state's energy is spin-polarised, which the real crystal may not be. Its spin density's absolute value adds up to 0.16 μB per atom. Other results here may be for a state without spin."]}, "run_times": {"this_property": ["Our DFT code, r²SCAN single point with density of states, 4 runs (14 atoms, 800-point k-mesh for the density of states, spin-polarised): from 5.8 min (5×5×5 k-mesh) to 16 min (448 k-points) on 16 vCPUs (Intel Xeon), summing to 39 min.", "Of these, the runs added for the analysis of the shells (methods run: r²SCAN) used 4.7 vCPU-hours.", "Of these, the runs added for the analysis of the Fermi level (methods run: r²SCAN) used 5.8 vCPU-hours.", "A calculation may also rest on runs that weren't added for it."]}}